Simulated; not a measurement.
{"formula": "Au5Sn", "space_group": "Cmmm", "property": "Mössbauer parameters", "of": {"nucleus": "197Au"}, "method": {"name": "r²SCAN", "program": "dft", "known_error": "Those of linear gold(I) were 11 to 38% too small, and those of square-planar gold(III) up to 1.9 mm/s off, most of all where the measured one is near zero."}, "notes": ["Spin–orbit coupling is left out, which can move the gradients at and beside Au and Sn. In our tests it moved some heavy elements' by next to nothing, and Bi's in Bi₂Se₃ by over half."], "caution": "Some of these results are doubtful; see the notes after them.", "structure": {"cell": {"a": 4.275, "b": 12.351, "c": 4.195}, "sites": [["Au", "2a", 0, 0, 0], ["Au", "4i", 0, 0.3293, 0], ["Au", "4j", 0, 0.166, 0.5], ["Sn", "2c", 0.5, 0, 0.5]], "relaxed_in": "r²SCAN", "starting_structure": "a calculated one from the Alexandria database"}, "values": {"sites": {"Au1": {"isomer_shift_mm_per_s": null, "quadrupole_splitting_mm_per_s": -0.93, "Vzz_1e21_V_per_m2": -8.7, "asymmetry": 0.23, "Vzz_axis": "along b"}, "Au2": {"isomer_shift_mm_per_s": null, "quadrupole_splitting_mm_per_s": -0.49, "Vzz_1e21_V_per_m2": -4.58, "asymmetry": 0.02, "Vzz_axis": "along a"}, "Au3": {"isomer_shift_mm_per_s": null, "quadrupole_splitting_mm_per_s": -0.63, "Vzz_1e21_V_per_m2": -5.93, "asymmetry": 0.05, "Vzz_axis": "along c"}}}, "ground_state": {"method": "r²SCAN", "program": "dft", "energy_above_hull_meV_per_atom": 60, "magnetic_order": "none"}, "notes_on_the_results": {"notes": ["The parameters are for atoms at rest. Velocities are for the γ ray of 77.3 keV. The splitting has the sign of eQVzz, for the ground level's tabulated quadrupole moment Q of +547 mb (Stone, IAEA, INDC(NDS)-0833, 2021). A site's number counts its element's sites in the structure's order.", "At Au1 the isomer shift comes out as −0.16 mm/s.", "At Au2 the isomer shift comes out as −0.49 mm/s.", "At Au2, a coarser mesh of k-points changes the quadrupole splitting by 0.03 mm/s.", "At Au3 the isomer shift comes out as −0.51 mm/s.", "By Löwdin's projections in the DFT code, Au1's d orbitals hold 9.73 electrons, and dxy + dx²−y² − (dxz + dyz)/2 − dz² is −0.03, with z along the axis of Vzz; Au2's d orbitals hold 9.75 electrons, and dxy + dx²−y² − (dxz + dyz)/2 − dz² is −0.02, with z along the axis of Vzz; Au3's d orbitals hold 9.75 electrons, and dxy + dx²−y² − (dxz + dyz)/2 − dz² is −0.02, with z along the axis of Vzz. These counts move charge from anions to cations, so they compare only between sites with like neighbours, and to about 0.03 electron. A positive imbalance makes Vzz more positive, but uneven p orbitals, which aren't counted, often outweigh it.", "The isomer shift is against a source in Pt, from the density at the nucleus by a straight line that is fitted to the measured shifts of 12 sites. It misses those by nearly a fifth of their range, so the shift isn't given as a value.", "The remaining notes are on the crystal's structure and ground state.", "Another structure of this formula, a measured one (COD 1510571) in space group R32, lies 23 meV per atom below the crystal."]}, "run_times": {"this_property": ["r²SCAN single point with electric field gradients (6 atoms, 3,528 k-points): 2.9 min on 4 vCPUs (Intel Xeon).", "r²SCAN single point with electric field gradients on a coarser k-mesh as a check (6 atoms, 1,728 k-points): 33 s on 4 vCPUs (Intel Xeon).", "r²SCAN single point (6 atoms, 768 k-points): 22 s on 4 vCPUs (Intel Xeon).", "Together these used 15 vCPU-minutes."]}}